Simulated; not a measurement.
{"formula": "AgAuTeSe3", "space_group": "P2_1/m", "property": "point defect", "of": {"defect": "O on Se's site", "site": ["Se", "4f", 0.0628, 0.0102, 0.2923]}, "method": {"name": "HSE06 supercell at one k-point, with the atoms held where r²SCAN+rVV10 left them after a search in PBEsol, and corrected for its size", "program": "VASP 6.6.1, with our DFT code for the band gap and the permittivities, and pydefect 0.10.1 for the correction", "known_error": "This sort of defect wasn't checked systematically, but donors' levels deeper than 0.1 eV were 0.3 eV from measured ones on average, and anion vacancies' 0.5 eV; those tests had no host whose gap r²SCAN closes."}, "notes": ["An electron that might trap itself beside it wasn't sought. Only the nearest neighbours are listed, so longer bonds may be left out.", "The remaining notes are on the crystal's structure and ground state.", "r²SCAN+rVV10 puts Cu's and Ag's filled d levels too high, so such a compound's gap is typically 0.6 to 1.1 eV too narrow, and can close."], "caution": "Some of these results are doubtful; see the notes after them.", "structure": {"cell": {"a": 4.437, "b": 7.856, "c": 8.646, "beta": 96.69}, "sites": [["Ag", "2e", 0.4893, 0.25, 0.6482], ["Au", "2a", 0, 0, 0], ["Te", "2e", 0.3828, 0.25, 0.9502], ["Se", "2e", 0.3977, 0.25, 0.35], ["Se", "4f", 0.0628, 0.0102, 0.2923]], "relaxed_in": "r²SCAN+rVV10", "starting_structure": "a calculated one, made by putting other elements into a structure from the Materials Project or the Crystallography Open Database and relaxing it with the learned potential PET-OMat"}, "values": {"host_band_gap_eV": 0.22, "stable_charges": [0], "transition_levels": []}, "ground_state": {"method": "r²SCAN+rVV10", "program": "our DFT code", "energy_above_hull_meV_per_atom": 36, "magnetic_order": "none"}, "notes_on_the_results": {"notes": ["Charges from +2 to −4 were calculated, in a supercell of 48 atoms whose images lie 11.6 Å apart. There, at one mean-value k-point, away from Γ, VASP relaxed 25 defect structures with PBEsol, and then, with r²SCAN+rVV10, the best at each charge that the defect held. A relaxation stops, often at its first step in the second functional, once it is predicted to gain under 4 meV more in the first or 8 meV in the second, and that gain is counted. One that runs out of steps may have up to 50 meV left. The size correction (after Kumagai and Oba) uses a static permittivity of 11 to 28 by axis, from our DFT code's perturbation theory with r²SCAN. That functional gives this crystal next to no gap, so the permittivity is a rough one, from a coarse k-mesh that avoids the points of high symmetry, and with the response to a field in HSE06. Of two sites it is on the one that is lowest at a charge of 0, by 0.09 eV in PBEsol. Its other charges were started only there, and on another site its levels may differ.", "VASP then ran HSE06 on one of the defect's structures and on the perfect cell, with the atoms held. Those are the states that were stable in r²SCAN or might become so, and the hybrid hasn't tested any other charge. The valence-band top is the perfect cell's highest level, moved by r²SCAN's step from its k-point to the true top, and the gap of 0.2 eV is HSE06's by our DFT code. Spin–orbit coupling is left out, and may narrow that gap by up to a few tenths of an eV.", "The defect is neutral at every Fermi level, with no level found in the gap. No positive state was found to be stable in the gap. No negative state was found to be stable in the gap.", "Counting from the valence-band top, the study from r²SCAN+rVV10's energies, in the same gap, has no level in the gap.", "At a charge of 0, it has 1 Se at 1.78 Å and 1 Au at 2.14 Å, where Se had 1 Se at 2.42 Å, 1 Au at 2.51 Å and 1 Ag at 2.86 Å (of which 1 Ag is now 3.19 Å away), and lies 0.6 Å off the site.", "In r²SCAN+rVV10 the crystal's bands meet or nearly do, so its step to the valence-band top is rough."]}, "run_times": {"this_property": ["Our DFT code, r²SCAN single point, 2 runs (12 atoms): 9 s (45 k-points) and 44 s (300 k-points) on 4 vCPUs (Intel Xeon 6975P-C).", "Our DFT code, r²SCAN single point with band energies, 3 runs (12 atoms): from 22 s (160 k-points, bands at 10 k-points) to 40 s (160 k-points, bands at 248 k-points) on 4 vCPUs, summing to 85 s.", "Our DFT code, HSE06 single point with band energies (12 atoms, 54 k-points, bands at 7 k-points): 5.2 min on 16 vCPUs (Intel Xeon Platinum 8488C).", "Our DFT code, HSE06 single point (12 atoms, 54 k-points): 3.8 min on 16 vCPUs (AMD EPYC).", "Our DFT code, r²SCAN DFPT permittivity and Born charges with their ground state, stopped by an error (12 atoms, 45 k-points): 6.9 min on 16 vCPUs (Intel Xeon).", "Our DFT code, HSE06 DFPT permittivity and Born charges with their ground state (12 atoms, 45 k-points): 31 min on 32 vCPUs (AMD EPYC).", "Our DFT code, r²SCAN DFPT Γ-point phonons with their ground state (12 atoms, 45 k-points): 69 min on 4 vCPUs (Intel Xeon 6975P-C).", "pydefect, finite-size charge corrections, 24 runs: 2 to 4 s each on 4 vCPUs, summing to 54 s.", "Its runs, timed or not, include those on the perfect crystal, and the semilocal search for the defect's structures."]}}